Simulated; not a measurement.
{"formula": "C6H9N3O2", "space_group": "P2_1", "property": "band gap", "method": {"name": "HSE06, without phonons or spin–orbit coupling, but for the values that name the coupling", "program": "dft", "known_error": "In our tests on crystals of molecules or rare-gas atoms, HSE06's gap was 2 to 4.6 eV narrower than our G₀W₀'s and 3.8 narrower than one measured band gap, though 0.3 above one edge of absorption."}, "notes": ["Coordinates of k are in the reciprocal axes of the conventional cell."], "values": {"band_gap_eV": 5.62, "gap_type": "indirect", "valence_top_at": "zone-boundary point k = (0.5, 0, −0.5)", "conduction_bottom_at": "zone-boundary point k = (0, 0, 0.5)", "least_direct_gap_eV": 5.67, "least_direct_gap_at": "zone-boundary point k = (0.5, 0, −0.5)", "band_gap_with_spin_orbit_eV": 5.62}, "structure": {"cell": {"a": 5.1, "b": 7.07, "c": 9.43, "beta": 96.4}, "sites": [["C", "2a", 0.0549, 0, 0.0049], ["C", "2a", 0.0669, 0.8856, 0.4844], ["C", "2a", 0.1221, 0.0578, 0.8566], ["C", "2a", 0.1283, 0.8822, 0.7612], ["C", "2a", 0.1971, 0.9289, 0.6157], ["C", "2a", 0.428, 0.044, 0.4582], ["H", "2a", 0.0276, 0.6563, 0.1908], ["H", "2a", 0.0659, 0.3159, 0.2462], ["H", "2a", 0.1141, 0.3098, 0.5454], ["H", "2a", 0.1869, 0.9543, 0.2754], ["H", "2a", 0.2703, 0.7809, 0.8143], ["H", "2a", 0.3555, 0.2934, 0.9041], ["H", "2a", 0.422, 0.6156, 0.5936], ["H", "2a", 0.4484, 0.1572, 0.768], ["H", "2a", 0.477, 0.5876, 0.0639], ["O", "2a", 0.186, 0.4782, 0.9818], ["O", "2a", 0.2438, 0.9718, 0.0992], ["N", "2a", 0.2168, 0.9599, 0.386], ["N", "2a", 0.3802, 0.1571, 0.8678], ["N", "2a", 0.4246, 0.0282, 0.5977]], "relaxed_in": "r²SCAN+rVV10", "starting_structure": "a measured one from the Crystallography Open Database"}, "ground_state": {"method": "r²SCAN+rVV10", "program": "dft", "energy_above_hull_meV_per_atom": 141, "band_gap_eV": 4.7, "magnetic_order": "none"}, "notes_on_the_results": {"notes": ["Spin–orbit coupling doesn't change the gap in r²SCAN on this structure, and so is taken not to change HSE06's."]}, "run_times": {"this_property": ["HSE06 single point with band energies (40 atoms, 16 k-points, bands at 4 k-points): 22 s on 16 vCPUs (AMD EPYC).", "r²SCAN single point (40 atoms, 30 k-points): 16 s on 4 vCPUs (AMD EPYC).", "r²SCAN single point (40 atoms, 120 k-points): 18 s on 16 vCPUs (AMD EPYC).", "r²SCAN single point with band energies, 3 runs (40 atoms, 30 k-points): from 5 s (bands at 10 k-points) to 14 s (bands at 74 k-points) on 16 vCPUs (AMD EPYC), summing to 26 s.", "r²SCAN+SOC single point with band energies (40 atoms, 30 k-points, with a search for the band edges over many further k-points): 53 s on 16 vCPUs (AMD EPYC).", "Together these used 33 vCPU-minutes.", "Of these, the runs added for a study of the band edges with spin–orbit coupling (methods run: r²SCAN, r²SCAN+SOC) used 27 vCPU-minutes.", "A calculation may also rest on runs that weren't added for it."]}}